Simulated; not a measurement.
{"formula": "Ti3O5(OH)2", "space_group": "C2/m", "property": "phonon spectrum", "method": {"name": "harmonic phonons by finite displacements in r²SCAN+rVV10", "program": "Our DFT code for the forces and phonopy 4.13 for the interpolation, with our own scripts for the force constants and sums", "known_error": "In our tests of r²SCAN, 11 of 136 crystals with a measured structure had an imaginary mode, and in 7 crystals whose lowest mode was at 20i to 73i cm⁻¹, VASP's lay within 9 cm⁻¹ of it."}, "notes": ["The force constants are from frozen waves at 6 distinct wavevectors, on a superlattice that is at least 7 Å across.", "The LO–TO splitting is from Born charges and ε∞ found by perturbation theory in our DFT code with r²SCAN.", "The optical frequencies at Γ are without the shift of the longitudinal modes.", "The zone's boundary is listed only where a wave doubles the cell.", "The dispersion's lines are in the reciprocal axes of the conventional cell, and run from Γ up to the wave that doubles the primitive cell. A point with * is interpolated, which is least sure for the lowest branches, and can make a real mode imaginary. At ζ = 0 the longitudinal modes have their shift for that direction. On a superlattice under 10 Å across, a low mode with * can be off by half or more, as one was in our test of HfVGe.", "A negative frequency is an imaginary one.", "Wavevectors q are in the reciprocal axes of the conventional cell.", "The remaining notes are on the crystal's structure and ground state.", "In a wide-gap oxide of Ti, V, Nb, Ta, Mo or W, the gap in r²SCAN+rVV10 is typically 0 to 15% below the measured edge of absorption, by our tests."], "caution": "Some of these results are doubtful; see the notes after them.", "structure": {"cell": {"a": 15.793, "b": 3.724, "c": 9.412, "beta": 98.29}, "sites": [["Ti", "4i", 0.1229, 0, 0.349], ["Ti", "4i", 0.1736, 0, 0.0172], ["Ti", "4i", 0.2286, 0, 0.7162], ["O", "4i", 0.0131, 0, 0.3581], ["O", "4i", 0.0779, 0, 0.1165], ["O", "4i", 0.133, 0, 0.8322], ["O", "4i", 0.1695, 0, 0.545], ["O", "4i", 0.2393, 0, 0.244], ["O", "4i", 0.2936, 0, 0.9545], ["O", "4i", 0.3467, 0, 0.6699], ["H", "4i", 0.0163, 0, 0.104], ["H", "4i", 0.044, 0, 0.6983]], "relaxed_in": "r²SCAN+rVV10", "starting_structure": "a calculated one from the Materials Project"}, "values": {"has_imaginary_modes": true, "most_imaginary_frequency_cm-1": -300, "most_imaginary_at": "q = (1, 0, 1/2)", "highest_frequency_cm-1": 3811, "optical_frequencies_at_gamma_cm-1": [-298, 84, 115, 117, 119, 144, 150, 164, 177, 180, 181, 189, 203, 207, 211, 219, 221, 238, 244, 250, 253, 260, 272, 272, 278, 281, 284, 289, 301, 311, 317, 319, 352, 366, 372, 399, 402, 438, 457, 464, 466, 471, 476, 496, 508, 521, 534, 535, 552, 554, 578, 611, 620, 635, 646, 674, 684, 688, 746, 772, 829, 857, 883, 947, 949, 3438, 3438, 3778, 3794], "highest_longitudinal_frequency_at_gamma_cm-1": 3809, "frequencies_at_zone_boundary_cm-1": {"q = (1, 0, 1/2)": [-300, 57, 64, 67, 82, 113, 116, 133, 143, 161, 177, 180, 183, 185, 188, 195, 209, 209, 214, 215, 237, 237, 243, 254, 254, 263, 266, 275, 282, 287, 294, 308, 311, 327, 349, 356, 369, 393, 398, 419, 446, 451, 457, 475, 488, 490, 497, 519, 519, 522, 549, 554, 555, 589, 610, 626, 648, 673, 673, 685, 719, 766, 785, 831, 860, 898, 953, 954, 3449, 3452, 3778, 3802], "q = (1, 0, 0)": [-298, -19, 41, 86, 92, 105, 118, 129, 143, 155, 161, 166, 173, 184, 190, 204, 207, 223, 224, 227, 235, 244, 249, 262, 264, 266, 270, 275, 275, 286, 287, 294, 312, 314, 324, 346, 363, 384, 394, 396, 451, 456, 461, 470, 476, 484, 486, 521, 521, 522, 543, 552, 553, 611, 613, 625, 638, 646, 674, 686, 735, 768, 777, 832, 861, 899, 930, 960, 3437, 3493, 3778, 3811], "q = (0, 0, 1/2)": [-297, 53, 59, 68, 76, 108, 117, 137, 139, 163, 169, 179, 182, 185, 189, 196, 196, 199, 212, 227, 227, 246, 249, 252, 262, 262, 268, 268, 281, 295, 305, 311, 312, 323, 348, 356, 366, 408, 412, 426, 441, 446, 457, 475, 484, 484, 501, 513, 522, 528, 550, 556, 564, 566, 610, 634, 634, 648, 673, 687, 720, 766, 814, 849, 868, 897, 945, 1015, 3443, 3443, 3778, 3794], "q = (1/2, 1/2, 0)": [-216, 113, 117, 118, 137, 140, 146, 147, 158, 162, 166, 189, 195, 196, 203, 210, 217, 225, 241, 249, 251, 273, 276, 292, 310, 324, 327, 340, 345, 349, 352, 369, 372, 376, 386, 396, 398, 406, 417, 418, 432, 446, 447, 457, 466, 473, 481, 491, 492, 597, 602, 629, 629, 630, 645, 657, 671, 671, 677, 761, 768, 788, 792, 807, 864, 871, 881, 935, 3429, 3433, 3778, 3792], "q = (1/2, 1/2, 1/2)": [-214, 110, 116, 131, 133, 148, 159, 162, 167, 171, 172, 173, 179, 186, 198, 210, 213, 225, 236, 239, 256, 270, 274, 301, 301, 327, 329, 341, 341, 358, 363, 372, 373, 373, 384, 392, 402, 408, 419, 420, 425, 446, 447, 455, 467, 471, 483, 488, 494, 594, 601, 631, 632, 634, 643, 648, 663, 671, 700, 751, 765, 790, 803, 804, 859, 879, 880, 934, 3430, 3432, 3778, 3792]}, "dispersion_cm-1": {"(ζ, 0, 0)": {"ζ = 0": [-298, 0, 0, 0, 84, 115, 119, 123, 144, 150, 164, 177, 180, 181, 189, 203, 207, 211, 220, 221, 238, 245, 250, 253, 260, 272, 272, 278, 281, 284, 299, 301, 311, 317, 325, 352, 366, 373, 399, 402, 439, 457, 464, 466, 471, 476, 504, 508, 521, 535, 540, 552, 554, 606, 611, 629, 635, 646, 674, 688, 727, 772, 787, 829, 857, 890, 949, 960, 3438, 3494, 3778, 3810], "ζ = 1/2*": [-298, -14, 27, 56, 87, 110, 120, 126, 145, 153, 165, 167, 175, 185, 189, 204, 204, 217, 225, 226, 239, 239, 253, 256, 260, 267, 268, 278, 282, 284, 293, 297, 311, 319, 322, 350, 364, 380, 397, 398, 445, 457, 461, 469, 476, 478, 492, 518, 521, 528, 543, 552, 553, 610, 611, 628, 636, 646, 674, 687, 731, 770, 781, 831, 859, 892, 941, 960, 3437, 3494, 3778, 3810], "ζ = 1": [-298, -19, 41, 86, 92, 105, 118, 129, 143, 155, 161, 166, 173, 184, 190, 204, 207, 223, 224, 227, 235, 244, 249, 262, 264, 266, 270, 275, 275, 286, 287, 294, 312, 314, 324, 346, 363, 384, 394, 396, 451, 456, 461, 470, 476, 484, 486, 521, 521, 522, 543, 552, 553, 611, 613, 625, 638, 646, 674, 686, 735, 768, 777, 832, 861, 899, 930, 960, 3437, 3493, 3778, 3811]}, "(0, ζ, 0)": {"ζ = 0": [-298, 0, 0, 0, 84, 116, 117, 119, 144, 150, 164, 177, 180, 184, 189, 203, 209, 211, 219, 221, 238, 244, 250, 253, 266, 272, 272, 278, 284, 289, 294, 301, 311, 317, 319, 352, 366, 372, 399, 402, 438, 464, 466, 471, 476, 496, 508, 521, 534, 535, 547, 552, 578, 611, 620, 635, 645, 674, 684, 688, 746, 772, 829, 836, 857, 883, 947, 949, 3438, 3439, 3778, 3794], "ζ = 1/2*": [-216, 111, 118, 119, 134, 143, 145, 149, 153, 162, 169, 192, 192, 197, 205, 212, 217, 224, 236, 243, 257, 274, 276, 292, 310, 325, 325, 343, 343, 348, 351, 371, 371, 376, 386, 394, 401, 407, 415, 421, 428, 442, 450, 458, 470, 471, 484, 487, 493, 597, 602, 629, 629, 631, 645, 657, 671, 671, 677, 762, 766, 788, 792, 807, 865, 871, 881, 935, 3429, 3433, 3778, 3792], "ζ = 1": [-298, -19, 41, 86, 92, 105, 118, 129, 143, 155, 161, 166, 173, 184, 190, 204, 207, 223, 224, 227, 235, 244, 249, 262, 264, 266, 270, 275, 275, 286, 287, 294, 312, 314, 324, 346, 363, 384, 394, 396, 451, 456, 461, 470, 476, 484, 486, 521, 521, 522, 543, 552, 553, 611, 613, 625, 638, 646, 674, 686, 735, 768, 777, 832, 861, 899, 930, 960, 3437, 3493, 3778, 3811]}, "(0, 0, ζ)": {"ζ = 0": [-298, 0, 0, 0, 84, 115, 119, 122, 144, 150, 164, 177, 180, 181, 189, 205, 207, 211, 221, 221, 238, 249, 250, 253, 260, 272, 272, 281, 284, 289, 299, 301, 313, 317, 352, 352, 366, 399, 401, 438, 449, 457, 464, 471, 476, 488, 497, 508, 521, 535, 539, 552, 554, 580, 611, 635, 635, 646, 674, 688, 707, 772, 829, 857, 860, 887, 949, 1016, 3438, 3449, 3778, 3794], "ζ = 1/4*": [-298, 33, 35, 56, 82, 105, 112, 133, 141, 155, 170, 178, 184, 189, 189, 192, 205, 207, 215, 222, 235, 245, 251, 252, 263, 264, 271, 273, 281, 297, 300, 305, 314, 322, 347, 356, 366, 403, 405, 436, 441, 453, 457, 476, 479, 486, 500, 511, 522, 531, 550, 551, 555, 575, 610, 634, 636, 647, 673, 687, 713, 769, 821, 852, 865, 892, 947, 1015, 3439, 3447, 3778, 3794], "ζ = 1/2": [-297, 53, 59, 68, 76, 108, 117, 137, 139, 163, 169, 179, 182, 185, 189, 196, 196, 199, 212, 227, 227, 246, 249, 252, 262, 262, 268, 268, 281, 295, 305, 311, 312, 323, 348, 356, 366, 408, 412, 426, 441, 446, 457, 475, 484, 484, 501, 513, 522, 528, 550, 556, 564, 566, 610, 634, 634, 648, 673, 687, 720, 766, 814, 849, 868, 897, 945, 1015, 3443, 3443, 3778, 3794]}}, "density_of_states": {"bin_width_cm-1": 200, "percent_of_modes": [19, 33, 19, 15, 7, 0, 0, 0, 0, 0, 0, 0, 0, 0, 0, 0, 0, 3, 3, 0], "percent_imaginary": 1.5}, "mean_frequency_cm-1": null, "zero_point_energy_meV_per_atom": null, "vibrational_entropy_J_per_K_mol_atoms": null, "isochoric_heat_capacity_J_per_K_mol_atoms": null}, "ground_state": {"method": "r²SCAN+rVV10", "program": "our DFT code", "energy_above_hull_meV_per_atom": 89, "magnetic_order": "none"}, "notes_on_the_results": {"notes": ["There are imaginary modes at 6 of the 6 wavevectors that were calculated. The lowest calculated mode is 300i cm⁻¹ at q = (1, 0, 1/2). It has 99% of its kinetic energy on H, and moves the atoms mostly along b. H moves furthest. So the crystal would distort at 0 K, unless zero-point motion prevents it. Heat can make such a structure stable, which harmonic phonons can't show.", "The sums over the modes don't count as values, since they need every mode to be real. With every imaginary mode, which is 1.5% of all, taken as a real one of the same size, the sums over the zone give a mean frequency of 588 cm⁻¹, a zero-point energy of 109.4 meV per atom, and at 298 K an entropy of 15.7 and a heat capacity of 16.9 J/(K·mol of atoms). The lowest gap in the spectrum runs from 1016 to 3429 cm⁻¹.", "The remaining notes are on the crystal's structure and ground state.", "Another structure of this formula, one from the Materials Project in space group Cm, lies 38 meV per atom below the crystal."]}, "run_times": {"this_property": ["Our DFT code, r²SCAN+rVV10 single point (24 atoms, 48 k-points): 15 s on 4 vCPUs (AMD EPYC).", "Our DFT code, r²SCAN+rVV10 single point, 194 runs: from 7 s (24 atoms, 48 k-points) to 31 s (48 atoms, 24 k-points) on 16 vCPUs, summing to 57 min.", "Our DFT code, r²SCAN DFPT permittivity and Born charges with their ground state (24 atoms, 36 k-points, further k-points of its own for the field's response): 10 s on 16 vCPUs (AMD EPYC).", "phonopy, phonon spectrum and thermal properties from given force constants (24 atoms): 11 s on 4 vCPUs (AMD EPYC).", "phonopy, phonon density of states from given force constants (24 atoms): 5 s on 4 vCPUs (AMD EPYC).", "phonopy, phonon dispersion from given force constants (24 atoms): 2 s on 4 vCPUs (AMD EPYC).", "Together these used 15 vCPU-hours."]}}